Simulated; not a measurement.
{"formula": "NaAgZrS3", "space_group": "P2_1/m", "property": "effective masses", "method": {"name": "r²SCAN without spin–orbit coupling or phonons, as the bare bands' conductivity masses, averaged over each edge's carriers at 300 K", "program": "The DFT code and BoltzTraP2 26.3.1", "known_error": "In our tests against HSE06 with spin–orbit coupling, r²SCAN's mean masses were 8% off for the electrons of 12 semiconductors and 13% off for the holes of nine, which were mostly too light."}, "notes": ["A carrier's mass is the harmonic mean over directions.", "The distance to the next band is the least at one k-point, among the states within 0.1 eV of the edge.", "Values are capped at 50 mₑ. A heavier mass is only rough, and the interpolation's noise can make it far too light.", "Coordinates of k are in the reciprocal axes of the conventional cell.", "The remaining notes are on the crystal's structure and ground state.", "r²SCAN puts Cu's and Ag's filled d levels too high, so such a compound's gap is typically 0.6 to 1.1 eV too narrow, and can close."], "structure": {"cell": {"a": 7.223, "b": 3.797, "c": 9.921, "beta": 104.24}, "sites": [["Na", "2e", 0.1352, 0.25, 0.1547], ["Ag", "2e", 0.8513, 0.25, 0.4434], ["Zr", "2e", 0.3595, 0.25, 0.8203], ["S", "2e", 0.0158, 0.25, 0.7013], ["S", "2e", 0.5146, 0.25, 0.3047], ["S", "2e", 0.7069, 0.25, 0.0088]], "relaxed_in": "r²SCAN", "starting_structure": "a calculated one from the Alexandria database"}, "values": {"electron_mass_mₑ": 1.6, "electron_masses_by_direction_mₑ": {"along b": 0.62, "along c": 3.4, "normal to the bc plane": "over 50"}, "electron_density_of_states_mass_mₑ": 3.6, "effective_density_of_conduction_states_at_300_K_per_cm3": 1.7e+20, "conduction_bottom_at": "near k = (0.26, 0, −0.53)", "distance_to_the_next_conduction_band_eV": 0.11, "hole_mass_mₑ": 1.5, "hole_masses_by_direction_mₑ": {"along b": 0.67, "along [101]": 2.2, "at 18° from [10−1]": "over 50"}, "hole_density_of_states_mass_mₑ": 3.3, "effective_density_of_valence_states_at_300_K_per_cm3": 1.5e+20, "valence_top_at": "Γ", "distance_to_the_next_valence_band_eV": 0.1}, "ground_state": {"method": "r²SCAN", "program": "dft", "energy_above_hull_meV_per_atom": 21, "magnetic_order": "none"}, "notes_on_the_results": {"notes": ["Electrons, whose edge lies at a point near k = (0.26, 0, −0.53): 0.62 mₑ along b, 3.37 along c and 82 normal to the bc plane, with a harmonic mean of 1.56. Their density-of-states mass, with all bands and valleys, is 3.63 mₑ. At the edge's own wavevector, the next band lies 0.30 eV higher. Among the states within 0.1 eV of the edge, that vertical distance falls to about 0.11 eV.", "Holes, whose edge lies at Γ: 0.67 mₑ along b, 2.25 along [101] and 310 at 18° from [10−1], with a harmonic mean of 1.55. Their density-of-states mass, with all bands and valleys, is 3.32 mₑ. At the edge's own wavevector, the next band lies 0.31 eV lower. Among the states within 0.1 eV of the edge, that vertical distance falls to about 0.10 eV."]}, "run_times": {"this_property": ["r²SCAN single point with band energies, 3 runs (12 atoms, 36 k-points): from 6 s (bands at 14 k-points) to 18 s (bands at 59 k-points) on 4 vCPUs, summing to 34 s.", "r²SCAN single point with band energies, 4 runs (12 atoms, 36 k-points): from 7 s (bands at 278 k-points) to 13 s (bands at 320 k-points) on 16 vCPUs, summing to 42 s.", "BoltzTraP2, band interpolation and Boltzmann transport (12 atoms, 5 bands, 579 irreducible k-points): 21 s on 4 vCPUs (Intel Xeon).", "Together these used 15 vCPU-minutes."]}}